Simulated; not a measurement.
{"formula": "C3H4KN7O", "space_group": "P2_1", "property": "Bader charges", "method": {"name": "r²SCAN+rVV10, with Bader's analysis of the density", "program": "our DFT code", "known_error": "In our tests on over 100 crystals, our DFT code's and VASP's mean charges of an element differed by 0.01 e in the median, and by about 0.3 e at most, in perchlorates, where our DFT code's match a calculation with all the electrons."}, "notes": ["Sites are numbered by element in the order of the structure's list, and are given only where an element's atoms differ by 0.05 e or more.", "A Bader charge is not an oxidation state: in a salt it's usually smaller, and in an alloy it also counts how the atoms share the space.", "Our own script averages the atoms' charges, and gives any maximum of the density on a bond between two like atoms of a non-metal or metalloid to those atoms.", "The remaining notes are on the crystal's structure and ground state.", "The gap in r²SCAN+rVV10 is typically 20 to 30% too narrow, by our tests."], "structure": {"cell": {"a": 3.61, "b": 12.369, "c": 7.589, "beta": 94.21}, "sites": [["K", "2a", 0.0134, 0, 0.165], ["C", "2a", 0.2068, 0.7942, 0.8429], ["C", "2a", 0.3597, 0.142, 0.8106], ["C", "2a", 0.3934, 0.7506, 0.0027], ["O", "2a", 0.4762, 0.5459, 0.5735], ["N", "2a", 0.038, 0.3092, 0.4167], ["N", "2a", 0.0788, 0.4017, 0.3354], ["N", "2a", 0.0725, 0.895, 0.8292], ["N", "2a", 0.1398, 0.739, 0.6923], ["N", "2a", 0.3669, 0.2399, 0.738], ["N", "2a", 0.4906, 0.6449, 0.024], ["N", "2a", 0.4778, 0.8116, 0.1445], ["H", "2a", 0.2544, 0.2661, 0.6133], ["H", "2a", 0.2491, 0.0714, 0.7418], ["H", "2a", 0.3308, 0.5062, 0.4805], ["H", "2a", 0.3495, 0.6145, 0.5917]], "relaxed_in": "r²SCAN+rVV10", "starting_structure": "a measured one from the Crystallography Open Database"}, "values": {"mean_charges_e": {"K": 0.87, "C": 1.06, "O": -1.27, "N": -0.68, "H": 0.49}, "charges_of_unlike_sites_e": {"N1": -0.2, "N2": -0.17, "N3": -0.72, "N4": -0.74, "N5": -0.9, "N6": -1.27, "N7": -0.75, "H1": 0.56, "H2": 0.18, "H3": 0.62, "H4": 0.61}, "mean_basin_volumes_Å3": {"K": 19.5, "C": 7.1, "O": 19.7, "N": 13.9, "H": 2.8}}, "ground_state": {"method": "r²SCAN+rVV10", "program": "our DFT code", "energy_above_hull_meV_per_atom": 187, "magnetic_order": "none"}, "run_times": {"this_property": ["Our DFT code, r²SCAN+rVV10 single point with Bader charges (32 atoms, 135 k-points): 23 s on 16 vCPUs (AMD EPYC)."]}}